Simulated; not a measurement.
{"formula": "Ag7Zr6F31", "space_group": "R-3", "property": "orbital make-up of the electronic states", "method": {"name": "r²SCAN, with Löwdin's projections of the states", "program": "our DFT code", "known_error": "In our tests on 61 crystals, our DFT code and VASP agreed within 0.05 eV on a centre and 1 point on a share nine times in ten, but another choice of orbitals often changes a share by 10 to 60% of itself, and typically moves a centre by 0.1 eV, or by 0.3 for an early metal's d and 0.7 for a metal's p."}, "notes": ["Our DFT code projects the states on free atoms' orbitals, made orthogonal by Löwdin's method, and our own script averages over energy, so counts and shares are approximate.", "A shell's centre is the mean energy of the middle 80% of its filled states, over all its element's atoms, and its marks are the means around their 10% and 90% points. Its count includes its share of the bonds, so a formally empty shell has one too.", "What a shell has below the lowest energy that is counted, as in the 2s bands of N, O and F, is left out, so its count can be short.", "Energies are from the valence-band top, and states are counted down to −12 eV. A shell may have gaps between its marks, so its centre is a mean and needn't be a level. Weight in a distant band can pull a mark far out, and the centre too.", "The shares of the highest filled and the lowest empty state are means over any states that are degenerate with them. Those within 0.3 eV can differ, since a flatter band nearby can outweigh that state.", "The remaining notes are on the crystal's structure and ground state.", "r²SCAN puts Cu's and Ag's filled d levels too high, so such a compound's gap is typically 1 to 2 eV too narrow, and can close."], "caution": "Some of these results are doubtful; see the notes after them.", "values": {"filled_shells": {"Ag 4d": {"electrons_per_atom": 10.0, "centre_eV": -0.54, "lower_mark_eV": -1.9, "upper_mark_eV": -0.1}, "Zr 4d": {"electrons_per_atom": 1.4, "centre_eV": -5.76, "lower_mark_eV": -6.6, "upper_mark_eV": -3.7}, "F 2p": {"electrons_per_atom": 5.6, "centre_eV": -4.38, "lower_mark_eV": -6.1, "upper_mark_eV": -2.8}}, "shares_within_0.3_eV_of_the_valence_band_top_percent": {"Ag 4d": 85, "F 2p": 14, "Zr 4d": 1, "the rest": 1}, "shares_within_0.3_eV_of_the_conduction_band_bottom_percent": {"Zr 4d": 23, "F 2p": 6, "the rest": 71}, "shares_of_the_highest_filled_state_percent": {"Ag 4d": 82, "F 2p": 17}, "shares_of_the_lowest_empty_state_percent": {"Zr 4d": 15, "F 2p": 4, "the rest": 81}}, "structure": {"cell": {"a": 13.959, "c": 9.751}, "sites": [["Ag", "3a", 0, 0, 0], ["Ag", "18f", 0.0287, 0.4453, 0.6568], ["Zr", "18f", 0.0541, 0.8661, 0.3292], ["F", "3b", 0, 0, 0.5], ["F", "18f", 0.0229, 0.4475, 0.9261], ["F", "18f", 0.0363, 0.9108, 0.7174], ["F", "18f", 0.0413, 0.429, 0.4032], ["F", "18f", 0.048, 0.2104, 0.4976], ["F", "18f", 0.0547, 0.8752, 0.1175]], "relaxed_in": "r²SCAN", "starting_structure": "a measured one from the Crystallography Open Database"}, "ground_state": {"method": "r²SCAN", "program": "our DFT code", "energy_above_hull_meV_per_atom": 0, "magnetic_order": "none"}, "notes_on_the_results": {"notes": ["The rest of the states lies in shells that aren't named, such as most elements' outer s, or in no orbital, as between the atoms. At the conduction-band bottom it is so large that the named shells are a poor description. Most metals' empty p shells aren't projected on, so their neighbours' counts and shares take in part of that weight."]}, "run_times": {"this_property": ["Our DFT code, r²SCAN single point with density of states (44 atoms, 4×4×4 k-mesh, 8×8×8 k-mesh for the density of states): 1.7 min on 16 vCPUs (AMD EPYC)."]}}